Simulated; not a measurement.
{"material": "amorphous LaAlO₃", "defect": "Y in place of La", "method": "These results are calculated by density functional theory, in the hybrid HSE06 unless a key names another functional. The film is modelled by 6 periodic cells, with no surface, which were chosen from 8 for a low energy and a wide gap. First the learned potential PET-MAD-S 1.6 quenched them from the melt at about 60 K/ps, with springs to keep hot anions from pairing. r²SCAN then aged each by keeping whichever of over 100 local disturbances lowered it, and r²SCAN+rVV10 relaxed it to zero stress. Plain r²SCAN then relaxed its atoms once more. Each site is a random La atom of a cell. The film only relaxes about the defect, and isn't melted or annealed with it, so an impurity that was there during growth may be bonded otherwise. Our plane-wave PAW DFT code relaxed each charge at fixed volume and spin, first in r²SCAN (500 eV) from distorted starts and from the neighbouring charges' structures, and then in HSE06 (450 eV) from the best of those, at the k-point (¼, ¼, ¼), with Γ too for the band edges. Spin–orbit coupling and zero-point motion are left out. Charged cells have Kumagai and Oba's correction, and vertical levels that of Gake et al., both in our own code, with the film's dielectric constants from perturbation theory in r²SCAN, at Γ in one to three of its cells.", "known_error": "In our tests, mostly on vacancies, H and main-group guests in oxides and nitrides, a site's thermodynamic level in HSE06 moved by 0.05 eV in VASP at the same structures (root mean square), by 0.2 in a cell four times as large, and by 0.2 with 60% more starts, which moved a mean of six sites by 0.1. Most hardly moved, and a few by 1 eV or more. Those starts moved HSE06's vertical levels by 0.4 eV, and formation energies in both HSE06 and r²SCAN by 0.2, apart from two sites in Si₃N₄. Where we compared them, HSE06's gaps of such cells lay from about 1.5 eV under measured ones (SiO₂ and AlN) to about 1 over (Nb₂O₅), so whether a level near an edge is in a real film's gap isn't settled.", "check_against_measurements": "In HSE06, eleven vertical levels in amorphous oxides were 0.9 eV from measured absorption, photoemission and detrapping energies (root mean square), which misses our bar of 0.6, though an absorption also has the attraction that these leave out. The error in a change was 1.2 eV, against 2.1 for predicting none. HSE06's thermodynamic levels in two silicate glasses failed against redox potentials in melts: under 80% of pairs were in order, and changes were worse than predicting none. A melt compensates each charge and these cells don't, and the errors follow the defect's charge, by about 1 eV for each unit.", "definitions": "A level is the Fermi level at which two relaxed charges are equal in energy, whatever barrier lies between them. A vertical level keeps the atoms of its first charge, and has no attraction between electron and hole. Each method's edges are its own highest filled and lowest empty levels of the same cell with nothing added. They can be tail states, and they and the film's own traps can lie on the miscoordinated atoms that a fast quench leaves. U is the level at which a charge gains an electron less that at which it loses one. It is given only at sites where every carrier is on or beside the defect, and the spin on the Y changes in both steps with no bond between anions made or broken, so its mean needn't be the difference of the mean levels. A carrier counts as spread if under about half of it lies in a sphere of 15 atoms' volume. So small a cell can't hold a shallow, hydrogen-like state. A state with no unpaired electron is spin-restricted. Each method has its own state of each charge, which is the lowest that it found, except that one with a spread carrier has to be 0.7 eV lower to count, and one with a carrier trapped elsewhere 0.5 eV. Charges that weren't tried can be lower, as the film itself can trap further carriers. A bond is any contact within 0.45 Å of the covalent radii's sum that no third atom bridges at over 80°. Formation energies have the Fermi level at the method's own valence edge, and exchange atoms with hcp Y and double hcp La. They leave out what the glass itself gained, where undoing the defect shows a gain. If the Y held all the change, its formal valence would be the charge plus 3. An atom's spin or share is that in its Voronoi cell.", "charges_tried": ["+1", "0", "−1"], "site": "5 of 6", "place_angstrom": [11.62, 8.39, 9.1], "bonds_of_the_La_that_was_there_in_r2scan": "O at 2.39, O at 2.47, O at 2.50, O at 2.50, O at 2.54, O at 2.54, O at 2.54 Å", "the_host_cells_atoms_by_number_of_bonds_in_r2scan": {"Al": {"4": 17, "5": 4}, "La": {"5": 2, "6": 3, "7": 13, "8": 3}, "O": {"3": 23, "4": 38, "5": 2}}, "structure_before_relaxing_made_from_the_r2scan_host": {"lattice_angstrom": [[12.096, -0.073, 0.108], [-0.079, 11.02, -0.047], [0.104, -0.046, 11.244]], "positions_angstrom": {"Al1": [0.77, 8.32, 5.55], "Al2": [2.89, 8.77, 4.11], "Al3": [4.6, 5.72, 1.09], "Al4": [5.71, 1.34, 2.55], "Al5": [9.34, 0.6, 2.74], "Al6": [5.94, 9.63, 8.11], "Al7": [11.64, 0.06, 6.78], "Al8": [9.26, 5.46, 4.61], "Al9": [7.1, 4.08, 8.03], "Al10": [11.42, 5.72, 6.35], "Al11": [1.93, 6.3, 7.54], "Al12": [6.08, 7.78, 10.46], "Al13": [5.08, 6.49, 6.6], "Al14": [11.59, 6.5, 3.32], "Al15": [3.02, 8.82, 7.15], "Al16": [7.51, 5.33, 10.33], "Al17": [8.92, 10.6, 7.87], "Al18": [7.37, 9.77, 1.69], "Al19": [12.08, 1.27, 9.54], "Al20": [9.85, -0.16, 10.96], "Al21": [2.77, 9.16, 10.23], "La22": [2.31, 1.0, 4.18], "La23": [10.64, 4.57, 9.66], "La24": [2.7, 2.01, 0.45], "La25": [9.86, 9.1, 4.39], "La26": [9.48, 7.28, 0.85], "La27": [8.74, 2.22, 5.39], "La28": [1.43, 6.04, 11.43], "La29": [11.6, 3.18, 2.11], "La30": [7.63, 3.83, 2.19], "La31": [2.76, 5.39, 3.71], "La32": [8.23, 7.25, 7.61], "La33": [3.66, 0.78, 8.26], "La34": [4.22, 4.38, 9.4], "La35": [6.47, 6.92, 3.92], "La36": [6.75, 1.45, 10.27], "La37": [4.19, 9.48, 1.5], "La38": [0.3, 10.07, 1.31], "La39": [5.9, 10.49, 5.09], "La40": [1.32, 3.11, 7.17], "La41": [5.02, 3.24, 5.57], "O42": [11.49, 2.68, 8.63], "O43": [7.3, 10.29, 7.16], "O44": [4.6, 9.65, 7.0], "O45": [2.32, 9.49, 5.63], "O46": [11.35, 8.01, 2.48], "O47": [9.45, 2.34, 2.91], "O48": [8.75, 7.04, 5.16], "O49": [3.62, 3.14, 7.52], "O50": [7.16, 2.69, 7.01], "O51": [4.24, 8.27, 10.6], "O52": [6.11, 10.66, 2.53], "O53": [11.71, 9.58, 5.78], "O54": [2.76, 3.28, 4.66], "O55": [4.47, 2.16, 10.04], "O56": [4.62, 8.75, 3.91], "O57": [11.27, 0.91, 11.1], "O58": [-0.23, -0.1, 8.42], "O59": [3.54, 6.91, 1.84], "O60": [8.41, 5.06, 8.61], "O61": [12.29, 3.92, 11.41], "O62": [4.32, 0.97, 5.65], "O63": [11.53, 6.98, 5.07], "O64": [2.51, 9.65, 8.6], "O65": [7.77, 4.57, 4.43], "O66": [1.98, 5.44, 9.04], "O67": [6.65, 3.78, 9.73], "O68": [1.1, 1.65, 2.17], "O69": [12.77, 1.2, 6.09], "O70": [11.29, 6.51, 10.73], "O71": [5.56, -0.17, 9.3], "O72": [1.31, 8.35, 10.8], "O73": [10.83, -0.25, 2.89], "O74": [5.66, 6.04, -0.34], "O75": [2.19, 9.79, 2.88], "O76": [5.73, 5.24, 2.34], "O77": [1.04, 5.3, 6.37], "O78": [2.63, 10.62, 0.06], "O79": [8.4, 11.07, 4.15], "O80": [8.85, 0.26, 9.56], "O81": [6.43, 9.0, 0.47], "O82": [10.46, 9.27, 11.1], "O83": [8.1, 8.48, 2.64], "O84": [10.34, 4.51, 5.63], "O85": [10.87, 6.28, 7.9], "O86": [10.03, 5.63, 3.01], "O87": [1.72, 1.71, 9.43], "O88": [9.61, 9.0, 7.96], "O89": [6.29, 7.61, 6.07], "O90": [1.84, 7.41, 4.37], "O91": [8.64, 4.79, 0.24], "O92": [3.54, 7.05, 7.26], "O93": [5.81, 5.16, 7.52], "O94": [4.0, 1.18, 2.36], "O95": [3.38, 4.54, 0.5], "O96": [6.25, 8.08, 8.74], "O97": [9.91, 0.51, 6.69], "O98": [7.94, 7.06, 10.34], "O99": [1.18, 7.84, 7.22], "O100": [4.66, 5.67, 5.09], "O101": [8.62, 0.02, 1.17], "O102": [6.44, 2.14, 1.2], "O103": [12.73, 5.33, 2.68], "O104": [6.43, 2.05, 4.0], "Y105": [11.62, 8.39, 9.1]}}, "gap_in_hse06_ev": 5.19, "gap_in_r2scan_ev": 4.09, "levels": [{"charges": "+1/0", "above_valence_edge_in_hse06_ev": 0.86, "below_conduction_edge_in_hse06_ev": 4.33, "above_valence_edge_in_r2scan_ev": 0.16, "notes_on_hse06": ["Here a carrier lies mainly on the film's atoms beyond the defect's first neighbours at charge +1, in a trap that the film has anyway or that the defect made."]}, {"charges": "0/−1", "above_valence_edge_in_hse06_ev": 4.84, "below_conduction_edge_in_hse06_ev": 0.36, "above_valence_edge_in_r2scan_ev": 3.93, "notes_on_hse06": ["Here a carrier lies mainly on the film's atoms beyond the defect's first neighbours at charge −1, in a trap that the film has anyway or that the defect made."]}], "states_in_hse06": [{"charge": "+1", "unpaired_electrons": 1, "carriers": "some trapped elsewhere in the film", "lowest_of_the_charges_tried_at_fermi_levels": "below 0.86 eV", "formation_energy_in_r2scan_ev": -0.19, "correction_included_in_hse06_ev": 0.02, "bonds_of_the_added_Y": "O at 2.25, O at 2.33, O at 2.34, O at 2.35, O at 2.42, O at 2.45, O at 2.55 Å", "atoms_with_most_spin": [{"atom": "O51", "spin": 0.67, "from_the_added_atom_angstrom": 4.9, "bonds": "Al at 1.82, La at 2.54 Å"}, {"atom": "O59", "spin": 0.31, "from_the_added_atom_angstrom": 5.7, "bonds": "Al at 1.78, La at 2.54, La at 2.75, La at 2.84 Å"}], "other_minima": [{"uncorrected_energy_over_this_in_hse06_ev": 0.26, "unpaired_electrons": 1}, {"uncorrected_energy_over_this_in_hse06_ev": 0.82, "unpaired_electrons": 1, "carriers": "on or beside the defect"}], "unpaired_electrons_tried_in_either_method": [1], "starts": {"HSE06": 3, "r²SCAN": 10}, "largest_force_ev_per_angstrom": 0.043, "relaxed_positions_of_atoms_that_moved_over_0.15_angstrom": {"Al3": [4.6, 5.85, 0.93], "Al8": [9.39, 5.57, 4.53], "Al12": [6.47, 7.75, 10.5], "Al14": [11.97, 6.66, 3.43], "Al21": [2.55, 9.22, 10.23], "La26": [9.66, 7.22, 0.98], "La29": [11.59, 3.39, 2.19], "La31": [2.98, 5.37, 3.52], "O45": [2.33, 9.32, 5.67], "O51": [3.98, 8.19, 10.64], "O54": [2.91, 3.36, 4.46], "O56": [4.52, 8.67, 3.83], "O59": [3.5, 7.17, 1.39], "O65": [7.84, 4.79, 4.23], "O68": [1.11, 1.84, 2.21], "O72": [1.09, 8.42, 10.65], "O76": [5.52, 5.39, 2.34], "O86": [10.35, 5.7, 3.05], "O90": [1.65, 7.41, 4.19], "O98": [8.11, 7.04, 10.45], "O99": [1.07, 7.84, 7.37], "O103": [12.94, 5.41, 2.61], "Y105": [11.47, 8.3, 9.16]}}, {"charge": "0", "unpaired_electrons": 0, "lowest_of_the_charges_tried_at_fermi_levels": "above 0.86 eV and below 4.84 eV", "formation_energy_in_r2scan_ev": -0.02, "bonds_of_the_added_Y": "O at 2.25, O at 2.32, O at 2.33, O at 2.40, O at 2.41, O at 2.45, O at 2.54 Å", "unpaired_electrons_tried_in_either_method": [0], "starts": {"HSE06": 3, "r²SCAN": 9}, "largest_force_ev_per_angstrom": 0.011, "relaxed_positions_of_atoms_that_moved_over_0.15_angstrom": {"O61": [12.17, 4.01, 11.41], "O72": [1.23, 8.34, 10.64], "O99": [1.05, 7.87, 7.34]}}, {"charge": "−1", "unpaired_electrons": 1, "carriers": "some trapped elsewhere in the film", "lowest_of_the_charges_tried_at_fermi_levels": "above 4.84 eV", "formation_energy_in_r2scan_ev": 3.91, "correction_included_in_hse06_ev": 0.19, "bonds_of_the_added_Y": "O at 2.26, O at 2.32, O at 2.33, O at 2.39, O at 2.41, O at 2.44, O at 2.58 Å", "atoms_with_most_spin": [{"atom": "La35", "spin": 0.23, "from_the_added_atom_angstrom": 7.4, "bonds": "O at 2.31, O at 2.51, O at 2.53, O at 2.60, O at 2.64, O at 2.69, O at 2.76 Å"}, {"atom": "La30", "spin": 0.22, "from_the_added_atom_angstrom": 7.2, "bonds": "O at 2.32, O at 2.35, O at 2.42, O at 2.46, O at 2.53, O at 2.87 Å"}, {"atom": "La26", "spin": 0.18, "from_the_added_atom_angstrom": 3.8, "bonds": "O at 2.36, O at 2.40, O at 2.52, O at 2.55, O at 2.63, O at 2.73, O at 2.80 Å"}], "other_minima": [{"uncorrected_energy_over_this_in_hse06_ev": 0.15, "unpaired_electrons": 1}], "unpaired_electrons_tried_in_either_method": [1], "starts": {"HSE06": 2, "r²SCAN": 10}, "largest_force_ev_per_angstrom": 0.041, "relaxed_positions_of_atoms_that_moved_over_0.15_angstrom": {"Al14": [11.74, 6.53, 3.39], "O72": [1.23, 8.34, 10.62], "O76": [5.44, 5.11, 2.45], "O86": [10.23, 5.55, 3.07], "O99": [1.06, 7.87, 7.36], "Y105": [11.5, 8.28, 9.19]}}]}